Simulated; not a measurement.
{"formula": "Fr2ZnF5", "space_group": "P4/mmm", "property": "electric field gradients and quadrupole couplings", "method": {"name": "r²SCAN", "program": "dft", "known_error": "In our tests on 74 crystals, none a known magnet or with a U, 83 quadrupole couplings lay typically 10% from the measured ones, but small ones can be far off, and in four salts with nearly degenerate d orbitals Fe's Mössbauer splittings were mostly 1.6 to 3 times too large."}, "notes": ["The gradients are for atoms at rest. Vzz is the tensor's principal value of largest size. A coupling is the size of eQVzz/h, for the isotope's tabulated quadrupole moment Q (Stone, IAEA, INDC(NDS)-0833, 2021). A site's number counts its element's sites in the structure's order.", "We haven't compared a gradient at Fr with measurement, so the known error doesn't cover it.", "The gradients are those of the magnetic state, whose order, uneven filling of the orbitals or slight distortion can give a site a gradient or an asymmetry that the structure's symmetry forbids. Where it makes a site's atoms differ, the largest is given. An NQR line leaves out the hyperfine field of that order, which would split it.", "The values leave out spin–orbit coupling.", "The remaining notes are on the crystal's structure and ground state.", "Nearly all the compounds of Fr from which the hull is built are copies of like elements' compounds, so a missing competing phase is likelier than usual.", "By the formula's charges, its anions' p bands have holes, which r²SCAN tends to spread too far. A real crystal would probably trap those, on single anions or between two, and so have a wider gap.", "r²SCAN can choose the wrong magnetic order, or give one to a crystal that really has none."], "caution": "The crystal's structure or ground state is in some doubt; see the notes after the results.", "values": {"sites": {"Fr": {"Vzz_1e21_V_per_m2": 31.3, "asymmetry": 0.58}, "Zn": {"Vzz_1e21_V_per_m2": -8.7, "asymmetry": 0.0, "Vzz_axis": "along c", "isotope": "67Zn", "quadrupole_coupling_size_MHz": 25.7, "highest_NQR_line_MHz": 7.7}, "F1": {"Vzz_1e21_V_per_m2": 7.98, "asymmetry": 0.0}, "F2": {"Vzz_1e21_V_per_m2": 16.6, "asymmetry": 0.02}}}, "structure": {"cell": {"a": 6.537, "c": 4.242}, "sites": [["Fr", "2e", 0, 0.5, 0.5], ["Zn", "1a", 0, 0, 0], ["F", "1b", 0, 0, 0.5], ["F", "4j", 0.2032, 0.2032, 0]], "relaxed_in": "r²SCAN", "starting_structure": "a guess, made by putting other elements into another crystal's structure, with its cell estimated from like compounds, by learned potentials and a fit to DFT's volumes"}, "ground_state": {"method": "r²SCAN", "program": "dft", "energy_above_hull_meV_per_atom": 0, "magnetic_order": "antiferromagnetic", "kind_of_order_is_decided_in_this_method": false}, "notes_on_the_results": {"notes": ["The remaining notes are on the crystal's structure and ground state.", "The magnetic order is undecided, since the lowest states are too close to rank with confidence.", "The gap depends on the order: in r²SCAN and on the same k-points, another state, with a net moment of 1.0 μB per formula unit, has no gap."]}, "run_times": {"this_property": ["r²SCAN single point with electric field gradients (16 atoms, 256 k-points, spin-polarised): 27 s on 16 vCPUs (Intel Xeon)."]}}